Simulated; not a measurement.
{"formula": "In3GaSb4", "space_group": "P-43m", "property": "barrier to an ion's migration", "of": {"ion": "In", "charge": 3, "mechanism": "vacancy", "path": "the easiest"}, "method": {"name": "r²SCAN+rVV10 in a supercell, on paths from nudged elastic bands in the learned potential PET-MAD", "program": "The DFT code, with UPET 0.3.1 and ASE 3.30 for the paths"}, "notes": ["The barrier is the least energy, above the lowest form of one isolated vacancy, at which the hops that were found join into an endless path. The energy to make the vacancy, its binding to other defects, and zero-point motion are left out.", "The potential's own values and the size corrections come from structures that the learned potential PET-MAD relaxed and DFT didn't. The potential was trained on r²SCAN, and has no notion of charge.", "Each energy has its own size correction, for the strain between the defect and its periodic copies, which the potential finds in a cell of 256 atoms. By a sum over point charges, the charge's interaction with its copies makes the barrier too high by about 1.0 eV divided by the static permittivity, which wasn't calculated.", "Fixed settings of the search for hops, unless a run says otherwise: BFGS relaxes the defect's forms to 0.015 eV/Å or for 150 steps, whichever comes first. A band starts with 5 to 9 images between its ends, and has springs of 1 eV/Å² and the improved tangent. FIRE moves it to 0.3 eV/Å or for 25 steps, and then, with its top image climbing and looser limits for the others, to 0.04 eV/Å or for 80 steps. A band that passes a resting place is split there. A top image that hasn't settled is then moved on its own, by BFGS. A hop is given up if its ends relax to other places, if over 0.12 eV/Å is left on its top image, or if an atom jumps over 2.2 Å between images. In a larger cell BFGS relaxes each form and saddle to 0.01 eV/Å or for 110 steps, with a saddle kept from moving along its band. Any band still running 120 minutes into the search is stopped, and so is any relaxation at 180 minutes.", "Fixed settings of DFT's correction of a hop: it takes up to 10 quasi-Newton steps, which start from the potential's force constants and move no atom over 0.2 Å. They end once the next is predicted to change the energy by under 0.02 eV, or 0.06 after the last that is allowed, and that change is added. A saddle whose first forces reach 0.15 eV/Å (rms) is also tested by a step off it, if any step is left.", "The values leave out spin–orbit coupling.", "The remaining notes are on the crystal's structure and ground state.", "With spin–orbit coupling a gap in r²SCAN+rVV10 is usually too narrow, so it needn't be nearer the real one than the gap without."], "caution": "Some of these results are doubtful; see the notes after them.", "values": {"barrier_eV": 1.38, "path_crosses_the_crystal": "in all three directions", "hops_calculated_in_DFT": [{"between": "two In sites", "length_Å": 4.54, "direction": "along ⟨110⟩", "saddle_above_the_lowest_form_eV": 1.38}], "neighbours_of_the_moving_ion": {"at_the_limiting_saddle": "3 Sb at 2.75 to 2.94 Å, 2 more Sb at 3.30 to 3.67 Å, 1 Ga at 3.67 Å and 1 In at 3.75 Å", "nearest_other_atom_there": "Sb at 3.98 Å", "nearest_Sb_there_had_they_not_moved": "2.37 to 3.12 Å", "nearest_Sb_when_it_is_on_its_lattice_site": "4 at 2.81 Å"}, "size_correction_in_the_barrier_eV": 0.02, "by_the_learned_potential_alone": {"barrier_eV": 1.24, "energies_along_the_limiting_hop_without_size_correction_eV": [0.0, 0.16, 0.51, 0.94, 1.14, 1.2, 1.22, 1.13, 0.85, 0.22, 0.0], "limiting_hop_bows_by_Å": 0.8}}, "structure": {"cell": {"a": 6.418}, "sites": [["In", "3c", 0, 0.5, 0.5], ["Ga", "1a", 0, 0, 0], ["Sb", "4e", 0.2409, 0.2409, 0.2409]], "relaxed_in": "r²SCAN+rVV10", "starting_structure": "an ordered model of a disordered alloy, made by putting other elements into a structure from the Materials Project or the Crystallography Open Database and relaxing it with the learned potential PET-OMat"}, "ground_state": {"method": "r²SCAN+rVV10", "program": "dft", "energy_above_hull_meV_per_atom": 12, "magnetic_order": "none"}, "notes_on_the_results": {"notes": ["The supercell has 64 atoms and repeats every 12.8 Å, with the crystal's lattice held. The vacancy is made by removing In³⁺, against a uniform background charge, so no polaron goes with it. The crystal's gap is too narrow to tell whether the vacancy keeps that charge, or passes some of it to the bands.", "On the potential's vacancy and saddle, r²SCAN+rVV10 found forces of 0.11 eV/Å (rms). Relaxing them in r²SCAN+rVV10 moved atoms by up to 0.32 Å. That took 1 step for the vacancy and 2 steps for the saddle.", "In the supercell the potential has 1.22 eV for the saddle that limits its own easiest path, and on the same structures, with no atom moved, a second potential, PET-OMat, has 1.10 eV.", "The search follows a limited number of forms and hops, and can miss a lower path. Of 3 candidate hops, 1 was followed to a saddle.", "The remaining notes are on the crystal's structure and ground state.", "Another structure of this formula, one from Alexandria in space group I-42m, lies 7 meV per atom below the crystal.", "In r²SCAN+rVV10, a gap as narrow as this crystal's is often half the real one, or less."]}, "run_times": {"this_property": ["The learned potential PET-MAD, relaxations and nudged elastic bands for a vacancy's hops (63 atoms, at least 1 path, minima and saddles relaxed again with 255 atoms): 1.9 min on 16 vCPUs (AMD EPYC).", "The learned potential PET-MAD, finite-difference Hessian to precondition DFT's steps, 2 runs (63 atoms): 47 to 58 s each on 4 vCPUs (Intel Xeon).", "r²SCAN+rVV10 single point, 5 runs (63 atoms, 4 k-points, charged cell): 17 to 24 s each on 16 vCPUs (AMD EPYC), summing to 1.8 min.", "Together these used 66 vCPU-minutes."]}}